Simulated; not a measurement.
{"formula": "GdPt", "space_group": "Pnma", "property": "optical response and colour of a metal", "method": {"name": "r²SCAN", "program": "dft", "known_error": "In our tests on 21 metals, its reflectance near 633 nm missed the measured one by 4 percentage points in the median, but by 19 to 28 in copper, TiN and AuAl₂, and in an earlier test by 38 in VN."}, "notes": ["The spectrum is that of independent particles, without local fields or spin–orbit coupling. The free electrons' damping isn't calculated, but taken as 0.1 eV. The transitions between bands are smeared by 0.1 eV, and their lifetimes, which would smooth peaks and dips, are left out.", "A reflectance is a flat surface's at normal incidence, and the colour is that of its mirror reflection in daylight. They and ε are means over polarisations. The film is free-standing and has that mean ε, and the sunlight is AM1.5G. The sphere is far smaller than the wavelength, and a value for a range is a mean over photon energy. The dip is the lowest clear local minimum from 390 to 750 nm, and its place is only rough.", "These are the figures of the magnetic order that is given, and can change much with that order. The plasma energy and colour can be far off if the moments are false. r²SCAN misplaces the f levels of Gd, so the transitions from or to them are unreliable.", "The lowest plasmon is taken as the first energy at which ε₁ rises through zero with an ε₂ under 2, or under 5 if that zero is sharp. The strongest peak of energy loss can lie far higher. Over 8 eV ε₁ often grazes zero, so the plasmon can be many eV wide, and another zero could have counted. Its energy hasn't been tested against measurement.", "The remaining notes are on the crystal's structure and ground state.", "r²SCAN can choose the wrong magnetic order in a metal."], "values": {"unscreened_plasma_energy_of_free_electrons_eV": 3.72, "least_unscreened_plasma_energy_over_polarisations_eV": 3.37, "polarisation_of_plasmon_and_onset": "along b", "lowest_plasmon_eV": 12.52, "interband_onset_eV": null, "reflectance_percent": {"450 nm": 48, "550 nm": 44, "633 nm": 43, "650 nm": 43}, "permittivity_at_633_nm": {"ε1": 5.0, "ε2": 14}, "dip_in_reflectance": {"wavelength_nm": 680, "reflectance_percent": 42}, "interband_ε2": {"0.5 eV": 44, "0.75 eV": 35, "1 eV": 33, "1.25 eV": 26, "1.5 eV": 14, "2 eV": 14, "3 eV": 15, "5 eV": 8.2}, "colour_CIELAB": {"L*": 72, "a*": 0, "b*": -4, "C*": 4}, "sunlight_absorbed_by_an_opaque_piece_percent": 47, "daylight_through_a_10_nm_film_percent": 30, "width_of_hyperbolic_range_eV": 0.0, "absorption_of_a_small_sphere_in_water_um2_per_um3": {"400 to 700 nm": 14, "700 to 1350 nm": 7.6}, "mean_interband_ε2_from_800_to_2500_nm": 30}, "structure": {"cell": {"a": 7.174, "b": 4.492, "c": 5.612}, "sites": [["Gd", "4c", 0.1824, 0.25, 0.1408], ["Pt", "4c", 0.0442, 0.25, 0.6548]], "relaxed_in": "r²SCAN", "starting_structure": "a measured one from the Crystallography Open Database"}, "ground_state": {"method": "r²SCAN", "program": "dft", "energy_above_hull_meV_per_atom": 0, "magnetic_order": "ferromagnetic"}, "notes_on_the_results": {"notes": ["The free electrons' plasma energy is 3.72 eV (3.8 along a, 3.9 along b and 3.4 along c). The plasmon is given for light polarised along b, where the crystal conducts best. That polarisation's ε₁ first rises through zero at 1.55 eV, but with an ε₂ of 11 that is too damped to count as a plasmon. The lowest zero that is sharp, or has little loss, is the plasmon at 12.52 eV.", "Up to 8 eV, the mean ε₂ of the transitions between bands has a local peak of 17 at 2.7 eV. For light polarised along b, the ε₂ of the transitions between bands is already over 1 at 0.3 eV, the lowest energy that is looked at, so no onset is given. A clear window, in which it stays under 1 just above the plasmon, is looked for only where the plasmon lies under 5 eV.", "At 633 nm, depending on the polarisation, it reflects 45% along a, 44% along b and 39% along c, a contrast of 7 points by the unrounded values.", "The absorption of a small sphere of it in water has no strong, clear peak between 0.5 and 5 eV, but rises to 62 μm² per μm³ by 5 eV. The sphere's plasmon needs ε₁ near −3.5 and a small ε₂.", "From 3.44 eV to 4.03 eV, ε₁ is negative for one polarisation and positive for another, and that is the widest of several such stretches. But to count as hyperbolic it has to be larger in size than ε₂ in both, and no such range is 0.05 eV wide. Within that stretch it comes nearest at 3.79 eV, where ε is 0.00 + 9.6i along a, −1.8 + 11i along b and 1.9 + 12i along c."]}, "run_times": {"this_property": ["r²SCAN single point with independent-particle optics (8 atoms, 480 k-points, 120 empty bands, spin-polarised): 18 min on 16 vCPUs (AMD EPYC)."]}}